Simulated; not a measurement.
{"formula": "Rb2Na2SeS", "space_group": "P4mm", "property": "spin–orbit splittings at the band edges", "method": {"name": "r²SCAN with spin–orbit coupling", "program": "dft", "known_error": "In our tests on 11 semiconductors with no atom heavier than tellurium, r²SCAN's split-off energies were typically 5% under the measured ones (in Carrier and Wei, arXiv:cond-mat/0403409), while its gaps are usually too narrow, and its spin splittings have had only one test against measurement (Sakano et al., arXiv:1205.3005)."}, "notes": ["The bands, and so the gap, were made self-consistent with spin–orbit coupling, with no atom moved.", "The remaining notes are on the crystal's structure and ground state.", "The gap in r²SCAN+rVV10 is typically 20 to 30% too narrow, by our tests."], "structure": {"cell": {"a": 4.747, "c": 7.662}, "sites": [["Rb", "1a", 0, 0, 0], ["Rb", "1b", 0.5, 0.5, 0.2992], ["Na", "2c", 0.5, 0, 0.662], ["Se", "1a", 0, 0, 0.4461], ["S", "1b", 0.5, 0.5, 0.8608]], "relaxed_in": "r²SCAN+rVV10", "starting_structure": "a calculated one from the Open Quantum Materials Database"}, "values": {"r²SCAN_gap_without_the_coupling_eV": 2.81, "r²SCAN_gap_with_the_coupling_eV": 2.71, "valence_top_at": "Z", "conduction_bottom_at": "Γ", "valence_spin_splitting_meV": 0, "valence_spin_splitting_coefficient_α_eV_Å": "under 0.05", "conduction_spin_splitting_meV": 0, "conduction_spin_splitting_coefficient_α_eV_Å": "under 0.05"}, "ground_state": {"method": "r²SCAN+rVV10", "program": "dft", "energy_above_hull_meV_per_atom": 4, "magnetic_order": "none"}, "notes_on_the_results": {"notes": ["Without the coupling, neither edge is a threefold level that lies clear of the other bands, so no split-off energy is given.", "Spins at the valence edge: the band's two branches lie within 1 meV of each other. Near Z they have no splitting that is linear in k, or one with a coefficient under 0.05 eV Å.", "Spins at the conduction edge: the band's two branches lie within 1 meV of each other. Near Γ they have no splitting that is linear in k, or one with a coefficient under 0.05 eV Å."]}, "run_times": {"this_property": ["r²SCAN single point, 2 runs (6 atoms): 6 s (75 k-points) and 10 s (216 k-points) on 4 vCPUs (AMD EPYC).", "r²SCAN single point with band energies, 2 runs (6 atoms, 75 k-points): 6 s (bands at 12 k-points) and 12 s (bands at 59 k-points) on 4 vCPUs (AMD EPYC).", "r²SCAN+SOC single point with band energies (6 atoms, 75 k-points, with a search for the band edges over many further k-points): 11 s on 16 vCPUs (AMD EPYC).", "Together these used 5.2 vCPU-minutes."]}}